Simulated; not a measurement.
{"formula": "Mg8Rh2Pd", "space_group": "C2/m", "property": "Bader charges", "method": {"name": "r²SCAN, with Bader's analysis of the density", "program": "our DFT code", "known_error": "In our tests on over 100 crystals, our DFT code's and VASP's mean charges of an element differed by 0.01 e in the median, and by about 0.3 e at most, in perchlorates, where our DFT code's match a calculation with all the electrons."}, "notes": ["Sites are numbered by element in the order of the structure's list, and are given only where an element's atoms differ by 0.05 e or more.", "A Bader charge is not an oxidation state: in a salt it's usually smaller, and in an alloy it also counts how the atoms share the space.", "Our own script averages the atoms' charges, and gives any maximum of the density on a bond between two like atoms of a non-metal or metalloid to those atoms.", "Electrons between the atoms, as in an electride, count as an atom's unless the density has a maximum there."], "structure": {"cell": {"a": 13.941, "b": 4.493, "c": 6.922, "beta": 116.86}, "sites": [["Mg", "4i", 0.1179, 0, 0.4491], ["Mg", "4i", 0.1755, 0, 0.9174], ["Mg", "4i", 0.3474, 0, 0.7876], ["Mg", "4i", 0.4621, 0, 0.2724], ["Rh", "4i", 0.2883, 0, 0.3495], ["Pd", "2a", 0, 0, 0]], "relaxed_in": "r²SCAN", "starting_structure": "a calculated one from the Alexandria database"}, "values": {"mean_charges_e": {"Mg": 1.45, "Rh": -4.0, "Pd": -3.59}, "charges_of_unlike_sites_e": {"Mg1": 1.48, "Mg2": 1.45, "Mg3": 1.5, "Mg4": 1.37}, "mean_basin_volumes_Å3": {"Mg": 7.0, "Rh": 45.6, "Pd": 46.0}}, "ground_state": {"method": "r²SCAN", "program": "our DFT code", "energy_above_hull_meV_per_atom": 24, "magnetic_order": "none"}, "run_times": {"this_property": ["Our DFT code, r²SCAN single point with Bader charges (11 atoms, 480 k-points): 14 s on 16 vCPUs (AMD EPYC)."]}}